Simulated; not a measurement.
{"formula": "CsIrHF6", "space_group": "P1", "property": "electric field gradients and quadrupole couplings", "method": {"name": "r²SCAN", "program": "dft", "known_error": "These runs use the DFT code's usual PAW data, as the ground state did."}, "notes": ["The gradients are for atoms at rest. Vzz is the tensor's principal value of largest size. A coupling is the size of eQVzz/h, for the isotope's tabulated quadrupole moment Q (Stone, IAEA, INDC(NDS)-0833, 2021). A site's number counts its element's sites in the structure's order.", "Spin–orbit coupling is left out, which can move the gradients at and beside Ir. In our tests it moved some heavy elements' by next to nothing, and Bi's in Bi₂Se₃ by over half.", "The gradients are those of the magnetic state, whose order, uneven filling of the orbitals or slight distortion can give a site a gradient or an asymmetry that the structure's symmetry forbids. Where it makes a site's atoms differ, the largest is given. An NQR line leaves out the hyperfine field of that order, which would split it.", "Our tests had no ²H.", "The gradient at Ir depends on how its open d shell is filled, which spin–orbit coupling, left out here, can change. In our tests on four salts of Fe with nearly degenerate d orbitals, the splittings were mostly 1.6 to 3 times too large.", "The remaining notes are on the crystal's structure and ground state.", "The magnetic orders were compared without spin–orbit coupling, which is strong on Ir, and can change which is lowest.", "r²SCAN can choose the wrong magnetic order, or give one to a crystal that really has none."], "caution": "Some of these results are doubtful; see the notes after them.", "structure": {"cell": {"a": 4.885, "b": 6.348, "c": 5.75, "alpha": 74.63, "beta": 73.8, "gamma": 62}, "sites": [["Cs", "1a", 0, 0, 0], ["Ir", "1a", 0.5044, 0.4825, 0.4883], ["H", "1a", 0.8597, 0.6474, 0.6389], ["F", "1a", 0.0276, 0.7216, 0.5751], ["F", "1a", 0.3928, 0.4015, 0.2481], ["F", "1a", 0.4239, 0.244, 0.7435], ["F", "1a", 0.5881, 0.7318, 0.2508], ["F", "1a", 0.6428, 0.5812, 0.7244], ["F", "1a", 0.9339, 0.2493, 0.4162]], "relaxed_in": "r²SCAN", "starting_structure": "a calculated one from the Alexandria database"}, "values": {"sites": {"Cs": {"Vzz_1e21_V_per_m2": -2.26, "asymmetry": 0.83, "isotope": "133Cs", "quadrupole_coupling_size_MHz": 0.187, "highest_NQR_line_MHz": 0.037}, "Ir": {"Vzz_1e21_V_per_m2": -30.0, "asymmetry": 0.69, "Vzz_axis": "towards a neighbouring F", "isotope": "191Ir", "quadrupole_coupling_size_MHz": 592, "highest_NQR_line_MHz": 319}, "H": {"Vzz_1e21_V_per_m2": 1.0, "asymmetry": 0.08, "isotope": "2H", "quadrupole_coupling_size_MHz": 0.069, "highest_NQR_line_MHz": 0.053}, "F1": {"Vzz_1e21_V_per_m2": 15.5, "asymmetry": 0.67}, "F2": {"Vzz_1e21_V_per_m2": 19.3, "asymmetry": 0.44}, "F3": {"Vzz_1e21_V_per_m2": 16.1, "asymmetry": 0.51}, "F4": {"Vzz_1e21_V_per_m2": 16.6, "asymmetry": 0.47}, "F5": {"Vzz_1e21_V_per_m2": 13.5, "asymmetry": 0.68}, "F6": {"Vzz_1e21_V_per_m2": 23.7, "asymmetry": 0.07}}}, "ground_state": {"method": "r²SCAN", "program": "dft", "energy_above_hull_meV_per_atom": 39, "magnetic_order": "ferromagnetic", "kind_of_order_is_decided_in_this_method": false}, "notes_on_the_results": {"notes": ["By Löwdin's projections in the DFT code, Ir's d orbitals hold 6.75 electrons, and dxy + dx²−y² − (dxz + dyz)/2 − dz² is −0.63, with z along the axis of Vzz. These counts move charge from anions to cations, so they compare only between sites with like neighbours, and to about 0.03 electron. A positive imbalance makes Vzz more positive, but uneven p orbitals, which aren't counted, often outweigh it.", "The gradient at Ir is less sure than the known error says.", "Where the asymmetry is near 1, Vzz's sign and axis say little.", "The remaining notes are on the crystal's structure and ground state.", "The magnetic order is undecided, since the lowest states are too close to rank with confidence.", "Without a U, the gap in r²SCAN of a compound with moments on an open d shell can be several times too narrow.", "We don't give the band gap with spin–orbit coupling, which is in doubt."]}, "run_times": {"this_property": ["r²SCAN single point with electric field gradients (9 atoms, 288 k-points, spin-polarised): 2.0 min on 4 vCPUs (Intel Xeon).", "r²SCAN single point (9 atoms, 288 k-points, spin-polarised): 54 s on 16 vCPUs (Intel Xeon).", "Together these used 23 vCPU-minutes."]}}